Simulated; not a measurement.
{"formula": "Mg2Zn3SeS4", "space_group": "I-4m2", "property": "surface energy and band edges", "of": {"face": "(0 0 1)", "termination": "half a plane of Zn, with S at 1.30 Å, Zn at 2.60 Å, S at 3.91 Å and Mg at 5.37 Å beneath it as cut"}, "method": {"name": "r²SCAN on a slab, with HSE06 for the band edges that are marked so", "program": "dft", "known_error": "In our tests on ten faces, ionisation energies were on average 0.4 eV off in HSE06 and 0.8 in r²SCAN, and up to 1.1 and 1.7 too low (MgO), and seven faces' affinities 0.3 and 0.4 eV off on average, and up to 0.9 and 1.2; the surface energy is untested."}, "notes": ["The cut leaves half of one plane on each side, and a face that ends in a whole plane can have very different values.", "The cut breaks 13.0 Zn–S (2.35 Å) bonds per nm², for the two new faces together.", "The slab is bare and stoichiometric. A learned potential (PET-OMat) chose its cut and starting positions, from which r²SCAN relaxed it, with its middle held. A reconstruction may have been missed.", "The remaining notes are on the crystal's structure and ground state.", "The gap in r²SCAN is typically 20 to 30% too narrow, by our tests."], "caution": "Some of these results are doubtful; see the notes after them.", "values": {"surface_energy_J_per_m2": 0.73, "ionisation_energy_eV": 6.22, "electron_affinity_eV": 3.26, "ionisation_energy_hse06_eV": 6.61, "electron_affinity_hse06_eV": 3.08, "gap_at_face_eV": 2.96, "tensile_surface_stress_averaged_over_directions_N_per_m": -0.5, "outer_atoms_move_out_from_slab_middle_A": {"Zn": -1.06}}, "structure": {"cell": {"a": 3.917, "c": 27.898}, "sites": [["Mg", "4e", 0, 0, 0.1925], ["Zn", "2a", 0, 0, 0], ["Zn", "4e", 0, 0, 0.4066], ["Se", "2c", 0, 0.5, 0.25], ["S", "4f", 0, 0.5, 0.0467], ["S", "4f", 0, 0.5, 0.6403]], "relaxed_in": "r²SCAN", "starting_structure": "a calculated one, made by putting other elements into a structure from the Materials Project or the Crystallography Open Database and relaxing it with the learned potential PET-OMat", "slab": {"atoms": 40, "thickness_A": 27.9, "surface_cell": {"a": 5.54, "b": 5.54, "gamma": 90.0}}}, "ground_state": {"method": "r²SCAN", "program": "dft", "energy_above_hull_meV_per_atom": 41, "magnetic_order": "none"}, "notes_on_the_results": {"notes": ["Relaxing moves Zn atoms by up to 1.1 Å, so the values are of a face that has rearranged, and may no longer end as it was cut."]}, "run_times": {"this_property": ["The learned potential PET-OMat, first guess at the structure, which DFT may not use (10 atoms): 8 s on 4 vCPUs (AMD EPYC).", "The learned potential PET-OMat, screening and relaxations of candidate slabs, 4 runs (at most 128 atoms): from 32 s (1 face) to 6.3 min (14 faces) on 16 vCPUs, summing to 9.2 min.", "r²SCAN relaxation in a fixed cell (60 atoms, 3 k-points, cell with vacuum, 4 steps): 28 s on 16 vCPUs (AMD EPYC).", "r²SCAN single point (60 atoms, 8 k-points, cell with vacuum): 58 s on 16 vCPUs (AMD EPYC).", "r²SCAN single point, 3 runs (10 atoms): from 11 s (78 k-points) to 28 s (84 k-points) on 4 vCPUs, summing to 57 s.", "r²SCAN relaxation in a fixed cell, 4 runs (cell with vacuum): from 13 s (40 atoms, 9 k-points, 3 steps) to 82 s (90 atoms, 5 k-points, 5 steps) on 16 vCPUs (Intel Xeon), summing to 3.2 min.", "r²SCAN relaxation in a fixed cell (20 atoms, 9 k-points, cell with vacuum, 3 steps): 26 s on 4 vCPUs (Intel Xeon).", "r²SCAN single point, 11 runs: from 23 s (60 atoms, 3 k-points, cell with vacuum) to 2.3 min (50 atoms, 56 k-points, cell with vacuum) on 16 vCPUs, summing to 12 min.", "r²SCAN single point, 3 runs (20 atoms): from 21 s (32 k-points) to 34 s (16 k-points, cell with vacuum) on 4 vCPUs (Intel Xeon), summing to 87 s.", "r²SCAN single point with band energies, 3 runs (cell with vacuum): from 62 s (40 atoms, 16 k-points, bands at 28 k-points) to 3.5 min (90 atoms, 6 k-points, bands at 15 k-points) on 16 vCPUs (Intel Xeon), summing to 7.6 min.", "r²SCAN single point with band energies (10 atoms, 49 k-points, bands at 1 k-point): 12 s on 4 vCPUs (Intel Xeon).", "HSE06 single point with band energies (10 atoms, 49 k-points, bands at 2 k-points): 18 s on 16 vCPUs (Intel Xeon).", "HSE06 single point, 3 runs (cell with vacuum): from 32 s (20 atoms, 9 k-points) to 5.9 min (60 atoms, 4 k-points) on 16 vCPUs (Intel Xeon), summing to 9.2 min.", "Together these used 12 vCPU-hours.", "These runs were for 5 cuts of its faces together."]}}